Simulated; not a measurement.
{"formula": "CmVO3", "space_group": "Pnma", "property": "refractive index and optical absorption", "method": {"name": "r²SCAN+U by independent particles, moved to HSE06's gap, without excitons, local fields, phonons or spin–orbit coupling", "program": "dft", "known_error": "We have no test on magnets, and in our tests on 54 other crystals with direct gaps over 1.2 eV, it missed the refractive index measured below the gap by 3% on average."}, "notes": ["HSE06 can hold up moments and open a false gap in a compound that is really a metal, as many with one d electron or a mixed valence are.", "The onsets share the error of HSE06's gap. We have no test on such magnets, and in our tests on four magnetic dioxides of actinides HSE06 missed the measured gap by 0.3 eV on average.", "The remaining notes are on the crystal's structure and ground state.", "Rough estimates, from structures that learned potentials relaxed, put some other structures of this formula higher, and DFT didn't calculate them.", "Nearly all the compounds of Cm from which the hull is built are copies of like elements' compounds, so a missing competing phase is likelier than usual.", "In our tests on oxides, the gap in r²SCAN with a U missed measured ones by 0.5 eV on average, and was about as often too wide as too narrow.", "r²SCAN+U can choose the wrong magnetic order, or give one to a crystal that really has none."], "caution": "Some of these results are doubtful; see the notes after them.", "structure": {"cell": {"a": 5.714, "b": 7.664, "c": 5.402}, "sites": [["Cm", "4c", 0.0624, 0.25, 0.4841], ["V", "4a", 0, 0, 0], ["O", "4c", 0.4698, 0.25, 0.5963], ["O", "8d", 0.196, 0.5494, 0.7043]], "relaxed_in": "r²SCAN+U (U = 1 eV on V)", "starting_structure": "a guess, made by putting other elements into another crystal's structure, with its cell estimated from like compounds, by learned potentials and a fit to DFT's volumes"}, "values": {"refractive_index_at_long_wavelengths": 2.3, "electronic_permittivity": 5.3, "refractive_index_at_589_nm": 2.46, "refractive_index_at_589_nm_by_polarisation": {"along a": 2.49, "along b": 2.38, "along c": 2.52}, "birefringence_at_long_wavelengths": 0.059, "birefringence_at_589_nm": 0.145, "abbe_number": null, "onset_of_direct_absorption_at_1_per_μm_eV": 2.22, "onset_above_band_gap_eV": 0.03, "onset_of_direct_absorption_at_10_per_μm_eV": 2.97, "direct_absorption_at_589_nm_per_μm": 0, "efficiency_of_an_ideal_solar_cell_0.5_μm_thick_by_direct_absorption_percent": 16.7}, "ground_state": {"method": "r²SCAN+U", "program": "dft", "energy_above_hull_meV_per_atom": 0, "magnetic_order": "ferrimagnetic"}, "notes_on_the_results": {"notes": ["Every transition is moved up by 1.36 eV, which makes the least direct gap 2.21 eV, as in HSE06. That is also its band gap, to within 0.02 eV.", "The transition across r²SCAN+U's least direct gap, at Γ, is forbidden or nearly so: its Kane energy 2|p|²/m is under 0.01 eV. No transition at that point up to 3.0 eV higher has a mean Kane energy of 1 eV.", "Some polarisation reaches 1 per μm at 2.21 eV, and at 2.53 eV all of them do, a spread of 0.32 eV. By axis, it is first reached at 2.21 eV along a, 2.53 eV along b and 2.21 eV along c.", "Up to 9 eV, the mean ε₂, smoothed by 0.1 eV, has a peak of 3.5 at 3.1 eV.", "The mean index rises by 0.1014 from 656 to 486 nm, for an Abbe number of 14.4, which doesn't count, since the crystal absorbs at or near those wavelengths.", "Sunlight (AM1.5G) offers 10.8 mA/cm² above the band gap of 2.19 eV, of which a film 500 nm thick on a mirror, with no reflection at its front, absorbs 9.6. With only the radiative loss of a perfect absorber with that gap, a film's efficiency would be 16.7%. That is as uncertain as the absorption near the edge.", "The shift exceeds the gap that it corrects, so the strength of the absorption near the edge is uncertain. Where that absorption is strong, the index is uncertain too, even at long wavelengths. In a magnet one shift for all transitions is crude, and those within an ion's own shell, which colour many such crystals, are missing. If p, d or f levels of Cm form a band edge, spin–orbit coupling mixes them, which can brighten a weak or forbidden transition, though not one that parity forbids, and can shrink the spread between polarisations. r²SCAN+U misplaces the f levels of Cm, so the transitions from or to them are unreliable."]}, "run_times": {"this_property": ["HSE06 single point with band energies (20 atoms, 36 k-points, bands at 9 k-points, spin-polarised): 17 min on 16 vCPUs (Intel Xeon).", "r²SCAN+U single point with independent-particle optics, 2 runs (20 atoms, 180 k-points, spin-polarised): 86 s (1 k-point for the optics, 94 empty bands) and 27 min (123 empty bands, k·p interpolation between the k-points) on 16 vCPUs (Intel Xeon).", "Together these used 12 vCPU-hours."]}}